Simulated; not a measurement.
{"molecule": "SiI", "what": "The cross section and rate for the ionisation of iodosilylidyne radical by electrons, with its polarisability, in the gas", "formula": "ISi", "about": "Each species is calculated as one molecule in vacuum, in its lowest form found. Molecules are chosen to fill series, and some have never been made.", "series": ["The ions of MI, in the gas", "The ions of SiX, in the gas", "The ions of SiHₙI, in the gas", "The ions of SiMeₙI, in the gas", "The ions of SiFₙI, in the gas", "The ions of SiClₙI, in the gas", "The ions of SiBrₙI, in the gas", "The ions of SiIₙ, in the gas", "The ions of SiI(NMe2)ₙ, in the gas", "The ions of SiI(OMe)ₙ, in the gas"], "method": {"structure": "The lowest form found of the neutral, a doublet, from starts that the learned potential OrbMol-v2 proposed. It was relaxed in ωB97X-D3(BJ), in PySCF.", "cross_section": "The binary-encounter-Bethe (BEB) model of Kim and Rudd (Phys. Rev. A 50, 3954), a formula with no fitted constant, on the binding and kinetic energies of Hartree–Fock orbitals from PySCF 2.15.1. Those are in def2-TZVP. The level with the largest share (93%) of the orbital that ωB97X-D3(BJ)'s ion lacks is moved to ωB97M-V's vertical ionisation energy, as is any that lies above that, and the others keep Hartree–Fock's energies, which are often too deep. The rates depend strongly on those levels, so they're rougher than the peak. It's the total over all the ions that a collision gives, but leaves out excitation followed by autoionisation. Orbitals of like energies are listed together. Atoms beyond Ne have that basis uncontracted, and SBKJC core potentials, after Huo and Kim (Chem. Phys. Lett. 319, 576). Ionisation from those cores is left out.", "on_G₀W₀'s_levels": "The same sum, on ωB97X-D3(BJ)'s orbitals in that basis, with their binding energies from PySCF's G₀W₀ (density-fitted, by analytic continuation), and with no level moved. Each estimates a band of the photoelectron spectrum, without spin–orbit coupling, though beyond about 20 eV a real band often breaks up into satellites. Levels that DFT puts deeper than 40 eV only keep DFT's energies, and are marked so. A level's make-up is Löwdin's, in the free atoms' orbitals. Each spin has levels of its own, which only roughly stand for the ion's multiplets.", "dipole_and_polarisability": "ωB97M-V without its VV10 term, in PySCF, with all electrons in x2c-TZVPPall and diffuse functions. The polarisability is the electronic part alone, from the dipole in small static fields."}, "checks_against_measurements": ["On 13 measured peak cross sections of main-group molecules (etchants, CO2 and halides of Si, Ga, Ge and Sn), BEB on Hartree–Fock's levels is off by a mean of 1.54 Å² (20.6%), and it misses the limits that were set beforehand (20% in values, 50% in their differences, and 85% of those with the right sign). Its mean signed error is -9.8%, and its largest is 3.71 Å². Its differences between related molecules are 38% off, and 10 of the 11 that are clearly not zero have the right sign. On those 13, BEB on G₀W₀'s levels is off by 22.7%, and misses the limits too. On 7 more (alcohols, oxides of nitrogen and C2H2), which are too few to judge, the two are off by 12.5% and 20.6%, or 16.1% and 19.5% with a rough value for SiMe4.", "The rates, and the cross sections away from the peak, aren't checked.", "On 240 measured photoelectron bands up to 20 eV, of 50 small closed-shell molecules with no metal (matched in order), G₀W₀ is off by a mean of 0.24 eV (1.6%) and at most 1.0 eV, which passes the limit of 3% that was set beforehand. On 58 measured first bands of closed shells, many with heavy atoms, G₀W₀ is off by a mean of 0.15 eV (1.3%) and at most 0.5 eV, which passes the limit of 3% that was set beforehand. Radicals' aren't checked.", "On 16 measured polarisabilities (of hydrides, halides, three metallocenes and OsO4), ωB97M-V is off by a mean of 0.31 Å³ (3.6%), which passes the limit of 6% that was set beforehand, as do its trends. It had no case like this one, so this counts as unchecked."], "vertical_ionisation_energy_eV": {"ωB97M-V": 7.16, "PBE0-D3(BJ)": 7.38, "r²SCAN-D4": 7.39, "B2GP-PLYP-D3(BJ)": 7.2, "CCSD(T)": 7.22}, "Hartree–Fock_orbitals_[binding_eV,kinetic_eV,electrons]": [[7.8, 12.9, 1, "moved to the ionisation energy"], [10.2, 12.3, 1], [10.4, 12.4, 1], [10.7, 12.5, 3], [11.3, 11.7, 1], [15.3, 9.9, 1], [16.9, 9.4, 1], [24.8, 9.6, 2]], "BEB_cross_section_Å²": {"8 eV": 0.206, "10 eV": 0.683, "12 eV": 1.8, "15 eV": 3.73, "20 eV": 6.17, "30 eV": 8.62, "50 eV": 9.65, "70 eV": 9.26, "100 eV": 8.29, "200 eV": 5.85, "500 eV": 3.14, "1000 eV": 1.83}, "its_peak": {"eV": 50, "Å²": 9.65}, "BEB_rate_coefficient_for_Maxwellian_electrons_m³_per_s": {"kT = 2 eV": {"value": 1e-15, "with_the_methods'_highest_and_lowest_ionisation_energies": [9e-16, 1e-15]}, "kT = 3 eV": {"value": 5.5e-15, "with_the_methods'_highest_and_lowest_ionisation_energies": [5.1e-15, 5.5e-15]}, "kT = 5 eV": {"value": 2.5e-14, "with_the_methods'_highest_and_lowest_ionisation_energies": [2.4e-14, 2.5e-14]}, "kT = 10 eV": {"value": 9.7e-14, "with_the_methods'_highest_and_lowest_ionisation_energies": [9.5e-14, 9.7e-14]}}, "on_G₀W₀'s_levels": {"G₀W₀_levels_[binding_eV,kinetic_eV,electrons,make-up]": [[7.4, 12.8, 1, "79% Si 3p"], [10.2, 12.6, 2, "66% I 5p"], [10.6, 12.6, 3, "75% I 5p"], [10.7, 12.1, 1, "81% I 5p"], [14.7, 9.8, 1, "59% Si 3s, 32% I 5p"], [15.5, 9.5, 1, "65% Si 3s, 25% I 5p"], [21.6, 9.8, 2, "82% I 5s"]], "BEB_cross_section_Å²": {"8 eV": 0.131, "10 eV": 0.578, "12 eV": 1.8, "15 eV": 3.77, "20 eV": 6.32, "30 eV": 8.94, "50 eV": 10.0, "70 eV": 9.58, "100 eV": 8.57, "200 eV": 6.03, "500 eV": 3.23, "1000 eV": 1.89}, "its_peak": {"eV": 49, "Å²": 10.0}, "BEB_rate_coefficient_for_Maxwellian_electrons_m³_per_s": {"kT = 2 eV": 9.3e-16, "kT = 3 eV": 5.3e-15, "kT = 5 eV": 2.6e-14, "kT = 10 eV": 9.9e-14}, "agreement": "Its first level, at 7.42 eV, is 4% above ωB97M-V's vertical ionisation energy without its spin–orbit shift. Its peak is 4% above that on Hartree–Fock's levels, and its rate at kT = 3 eV is 2% below theirs."}, "in_ωB97M-V": {"dipole_moment_D": 0.77, "mean_polarisability_Å³": 10.6}, "atoms_in_ωB97X-D3(BJ)_Å": "Si 0.000 0.000 0.000; I -0.339 1.162 2.093", "run_times": ["ωB97X-D3(BJ) relaxations of a neutral species, with its vibrations, and its single points in four functionals and with spin–orbit coupling, and its ions at that structure, its Hartree–Fock orbitals and its dipole in small fields, in PySCF (2 atoms): 176 s on 4 vCPUs (AMD EPYC).", "ωB97X-D3(BJ) single points of a neutral and its cation, with the neutral's Hartree–Fock orbitals and G0W0 levels, in PySCF (2 atoms): 22 s on 4 vCPUs (AMD EPYC)."]}